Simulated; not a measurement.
{"formula": "BaYAgSe3", "space_group": "Cmcm", "property": "surface energy and band edges", "of": {"face": "(0 0 1)", "termination": "half a plane of BaAgSe, with Se at 2.14 Å beneath it as cut"}, "method": {"name": "r²SCAN+rVV10 on a slab, with HSE06 for the band edges that are marked so", "program": "dft", "known_error": "In our tests on ten faces, ionisation energies were on average 0.4 eV off in HSE06 and 0.8 in r²SCAN, and up to 1.1 and 1.7 too low (MgO), and seven faces' affinities 0.3 and 0.4 eV off on average, and up to 0.9 and 1.2; the surface energy is untested."}, "notes": ["The band edges are the crystal's own, and leave out the face's states in the gap.", "The cut leaves half of one plane on each side, and a face that ends in a whole plane can have very different values.", "The cut breaks 10.0 Ba–Se (3.41 to 3.57 Å), 3.3 Ag–Se (2.61 Å) and 3.3 Y–Se (2.89 Å) bonds per nm², besides 6.7 Ag–Y (3.44 Å) contacts, for the two new faces together.", "The slab is bare and stoichiometric. A learned potential (PET-OMat) chose its cut and starting positions, from which r²SCAN+rVV10 relaxed it, with its middle held. A reconstruction may have been missed.", "The remaining notes are on the crystal's structure and ground state.", "r²SCAN+rVV10 puts Cu's and Ag's filled d levels too high, so such a compound's gap is typically 0.6 to 1.1 eV too narrow, and can close."], "values": {"surface_energy_J_per_m2": 0.76, "ionisation_energy_eV": 4.65, "electron_affinity_eV": 3.04, "ionisation_energy_hse06_eV": 4.92, "electron_affinity_hse06_eV": 2.85, "gap_at_face_eV": 1.42, "filled_surface_states_above_valence_top_eV": 0.19, "tensile_surface_stress_averaged_over_directions_N_per_m": 0.0, "outer_atoms_move_out_from_slab_middle_A": {"Ba": -0.52, "Se": 0.16, "Ag": -0.18}}, "structure": {"cell": {"a": 4.253, "b": 14.098, "c": 10.678}, "sites": [["Ag", "4c", 0, 0.4682, 0.25], ["Ba", "4c", 0, 0.7503, 0.25], ["Y", "4a", 0, 0, 0], ["Se", "4c", 0, 0.0787, 0.25], ["Se", "8f", 0, 0.3629, 0.0494]], "relaxed_in": "r²SCAN+rVV10", "starting_structure": "a measured one from the Crystallography Open Database", "slab": {"atoms": 48, "thickness_A": 21.4, "surface_cell": {"a": 4.25, "b": 14.1, "gamma": 90.0}}}, "ground_state": {"method": "r²SCAN+rVV10", "program": "dft", "energy_above_hull_meV_per_atom": 0, "magnetic_order": "none"}, "run_times": {"this_property": ["The learned potential PET-OMat, first guess at the structure, which DFT may not use (12 atoms): 9 s on 4 vCPUs (AMD EPYC).", "The learned potential PET-OMat, screening and relaxations of candidate slabs, 3 runs (at most 128 atoms): from 42 s (1 face) to 4.0 min (14 faces) on 16 vCPUs, summing to 5.6 min.", "r²SCAN+rVV10 relaxation in a fixed cell, 5 runs (cell with vacuum): from 33 s (24 atoms, 8 k-points, 5 steps) to 3.0 min (48 atoms, 4 k-points, 5 steps) on 16 vCPUs, summing to 7.8 min.", "r²SCAN+rVV10 relaxation in a fixed cell (36 atoms, 4 k-points, cell with vacuum, 5 steps): 4 s on one H100 GPU.", "r²SCAN+rVV10 single point, 7 runs: from 10 s (12 atoms, 48 k-points) to 1.9 min (48 atoms, 6 k-points, cell with vacuum) on 4 vCPUs, summing to 5.2 min.", "r²SCAN+rVV10 single point, 5 runs (cell with vacuum): from 15 s (36 atoms, 10 k-points) to 52 s (60 atoms, 10 k-points) on 16 vCPUs (AMD EPYC), summing to 3.3 min.", "r²SCAN+rVV10 single point with band energies, 3 runs (cell with vacuum): from 1.8 min (72 atoms, 6 k-points, bands at 12 k-points) to 2.7 min (60 atoms, 10 k-points, bands at 21 k-points) on 16 vCPUs (AMD EPYC), summing to 7.2 min.", "r²SCAN+rVV10 single point with band energies, 2 runs (12 atoms, bands at 1 k-point): 12 s (24 k-points) and 16 s (48 k-points) on 4 vCPUs (AMD EPYC).", "HSE06 single point (12 atoms, 48 k-points): 20 s on 16 vCPUs (AMD EPYC).", "HSE06 single point (48 atoms, 4 k-points, cell with vacuum): 3.3 h on 32 vCPUs (Intel Xeon).", "HSE06 single point, 2 runs (3 k-points, cell with vacuum): 4.9 min (24 atoms) and 32 min (36 atoms) on 16 vCPUs (AMD EPYC).", "Together these used 121 vCPU-hours and 4 s of an H100.", "These runs were for 3 cuts of its faces together."]}}